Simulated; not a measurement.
{"formula": "Zr3TiZn8", "space_group": "R3m", "property": "surface energy and work function", "of": {"face": "(0 1 -1 2)", "terminations": ["2 Zr, with 2 Zn at 0.53 Å beneath it as cut", "6 Zn, with ZrTi at 1.58 Å beneath it as cut"]}, "method": {"name": "r²SCAN on a slab", "program": "dft", "known_error": "In our r²SCAN tests on four faces of Fe and Ni, work functions were 0.25 to 1.0 eV too low, and Fe's mean surface energy matched measurement; other magnets' are untested."}, "notes": ["The slab was started in the crystal's magnetic order, and no other was tried at the face.", "The surface stress is rough: in our test on one face of a metal, it went from 0.8 to 1.9 N/m with the mesh and the thickness.", "The moments are sizes, for each element's outermost atoms, however deep those lie. Each is within a sphere whose radius is about 0.4 of its atom's shortest bond, so a change in that bond at the face changes the value by that alone.", "The cut breaks 32.6 Zr–Zn (2.97 to 3.08 Å), 13.0 Zn–Zn (2.57 to 2.59 Å), 6.5 Ti–Zn (3.01 to 3.02 Å), 2.2 Zr–Ti (3.14 Å) and 2.2 Zr–Zr (3.17 Å) bonds per nm², for the two new faces together.", "The slab's two sides differ, so its energy and stress are their means, and any pair of numbers is in the order of the terminations.", "The slab is bare and stoichiometric. A learned potential (PET-OMat) chose its cut and starting positions, from which r²SCAN relaxed it, with its middle held. A reconstruction may have been missed, and no other thickness was tried.", "The remaining notes are on the crystal's structure and ground state.", "r²SCAN can give a metal moments that are too large, or that the real one lacks, and can choose the wrong order."], "structure": {"cell": {"a": 5.154, "c": 25.272}, "sites": [["Zr", "3a", 0, 0, 0], ["Zr", "3a", 0, 0, 0.1264], ["Zr", "3a", 0, 0, 0.5036], ["Ti", "3a", 0, 0, 0.6267], ["Zn", "3a", 0, 0, 0.3142], ["Zn", "3a", 0, 0, 0.814], ["Zn", "9b", 0.167, 0.833, 0.3968], ["Zn", "9b", 0.1665, 0.8335, 0.8981]], "relaxed_in": "r²SCAN", "starting_structure": "a calculated one from the Materials Project", "slab": {"atoms": 36, "thickness_A": 12.6, "surface_cell": {"a": 5.15, "b": 8.93, "gamma": 90.0}}}, "values": {"mean_surface_energy_J_per_m2": 1.7, "work_function_eV": [3.59, 4.63], "mean_tensile_surface_stress_averaged_over_directions_N_per_m": 1.7, "outer_atoms_move_out_from_slab_middle_A": [{"Zr": -0.14}, {"Zn": -0.05}], "moment_within_spheres_of_topmost_atoms_μB": [{"Zr": 0.64, "Ti": 1.44}, {"Zr": 0.56, "Ti": 1.33}], "their_moment_within_spheres_in_the_crystal_μB": [{"Zr": 0.57, "Ti": 1.37}, {"Zr": 0.67, "Ti": 1.37}]}, "ground_state": {"method": "r²SCAN", "program": "dft", "energy_above_hull_meV_per_atom": 2, "magnetic_order": "ferromagnetic"}, "notes_on_the_results": {"notes": ["Another cut of this face gives 1.69 J/m², as the mean of its two sides."]}, "run_times": {"this_property": ["The learned potential PET-OMat, first guess at the structure, which DFT may not use (12 atoms): 10 s on 4 vCPUs (AMD EPYC).", "The learned potential PET-OMat, screening and relaxations of candidate slabs, 3 runs (at most 96 atoms): from 83 s (1 face) to 5.7 min (12 faces) on 16 vCPUs (AMD EPYC), summing to 9.3 min.", "r²SCAN relaxation in a fixed cell, 6 runs (spin-polarised, cell with vacuum): from 22 s (24 atoms, 49 k-points, 5 steps) to 2.9 min (36 atoms, 35 k-points, 5 steps) on 16 vCPUs, summing to 8.2 min.", "r²SCAN single point, 9 runs (spin-polarised): from 30 s (24 atoms, 121 k-points, cell with vacuum) to 8.5 min (36 atoms, 121 k-points, cell with vacuum) on 16 vCPUs, summing to 22 min.", "Together these used 11 vCPU-hours.", "These runs were for 6 cuts of its faces together."]}}